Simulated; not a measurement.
{"formula": "CuAu2Zn", "space_group": "I-4m2", "property": "relaxed structure and formation energy", "method": {"name": "r²SCAN", "program": "our DFT code", "known_error": "On alloys and other crystals with few anions or none in our tests, it missed measured formation enthalpies by 0.05 eV per atom and volumes by 1.5% on average. Its competing phases and elements may have used any of our builds. Put on one zero, their energies agreed within 0.13 meV per atom in nine of ten, but about one magnetic run in fifty ended in another state."}, "notes": ["The values with spin–orbit coupling rest on a further run, with no atom moved. All the others leave it out. In our tests on six compounds, our DFT code and VASP differed by 0.01 eV per atom on average in the coupling's effect on the formation energy.", "The hull is built from a list of measured and predicted phases of these elements, in the same method. Most of those were relaxed by a learned potential and then loosely by DFT, which in a few left the potential's cell as it was.", "In our tests the cohesive energies of 22 transition metals missed by 0.4 eV per atom on average, and a compound carries its elements' errors in proportion.", "The states at the Fermi level are averaged over about 0.1 eV.", "A label such as Au1 counts that element's sites, in the structure's order.", "The formation energy is relative to fcc Cu, fcc Au and hcp Zn."], "values": {"formation_energy_eV_per_atom": -0.136, "energy_above_hull_meV_per_atom": 16, "cohesive_energy_eV_per_atom": 3.19, "band_gap_eV": 0.0, "states_at_fermi_level_per_eV_per_atom": 0.28, "unenhanced_sommerfeld_coefficient_mJ_per_K2_per_mol_of_atoms": 0.66, "density_g_per_cm3": 14.34, "volume_Å3_per_atom": 15.14, "magnetic_order": "none", "formation_energy_with_spin_orbit_eV_per_atom": -0.149, "band_gap_with_spin_orbit_eV": 0.0, "states_at_fermi_level_with_spin_orbit_per_eV_per_atom": 0.29, "dimensions_of_bonding": 3, "is_polar": false, "nearest_neighbours_Å": {"Au–Zn": 2.71, "Cu–Au": 2.71}, "neighbours": {"Cu": "8 Au (4 at 2.71 and 4 at 2.82 Å) and 4 Zn at 2.82 Å [cuboctahedron]", "Au1": "4 Cu at 2.71 Å, 4 Au at 2.82 Å and 4 Zn at 2.82 Å [cuboctahedron]", "Au2": "4 Zn at 2.71 Å, 4 Cu at 2.82 Å and 4 Au at 2.82 Å [cuboctahedron]", "Zn": "8 Au (4 at 2.71 and 4 at 2.82 Å) and 4 Cu at 2.82 Å [cuboctahedron]"}, "shortest_distances_of_other_pairs_Å": {"Cu–Cu": 3.83, "Zn–Zn": 3.83}, "lowest_mixture_of_other_formulas": [{"formula": "Cu2Au3Zn", "space_group": "Cmmm", "share_of_atoms": 0.75, "formation_energy_eV_per_atom": -0.117, "structure_is_from": "Alexandria"}, {"formula": "AuZn", "space_group": "P2_13", "share_of_atoms": 0.25, "formation_energy_eV_per_atom": -0.232, "structure_is_by_analogy": true}], "energy_above_that_mixture_meV_per_atom": 9}, "structure": {"cell": {"a": 3.828, "c": 8.263}, "sites": [["Cu", "2a", 0, 0, 0], ["Au", "2b", 0, 0, 0.5], ["Au", "2c", 0, 0.5, 0.25], ["Zn", "2d", 0, 0.5, 0.75]], "relaxed_in": "r²SCAN", "before_relaxation": {"source": "a calculated one from the Alexandria database", "space_group": "Imm2", "cell": {"a": 3.643, "b": 4.038, "c": 8.554}, "sites": [["Cu", "2a", 0, 0, 0], ["Au", "2a", 0, 0, 0.4843], ["Au", "2b", 0, 0.5, 0.2457], ["Zn", "2b", 0, 0.5, 0.7338]]}}, "notes_on_the_results": {"notes": ["DFT reaches this structure both by itself and after a learned potential has taken the relaxation's first steps. No distortion of lower symmetry was looked for, except any that an order of spins or orbitals brings, so the crystal may be unstable against one.", "The crystal's relaxation began in space group Imm2 with 4 atoms in the primitive cell, and ended within 0.03 Å of the higher symmetry of space group I-4m2.", "The crystal lies 16 meV per atom above another structure of this formula, one from the Materials Project in space group Fm-3m. That structure has a formation energy of −0.153 eV per atom and 15.1 Å³ per atom, and is listed with 4 atoms in its primitive cell. On its own mesh of k-points, that structure's gap is zero in r²SCAN.", "The AuZn in the mixture lies 10 meV per atom below a measured form, which is in space group Pm-3m (COD 1510322).", "No lower state came from starting with parallel spins."]}, "run_times": {"relaxation_and_ground_state": ["The learned potential PET-MAD, first guess at the structure, which DFT may not use (4 atoms): 11 s on 4 vCPUs (AMD EPYC).", "Our DFT code, r²SCAN single point, 8 runs (4 atoms): from 7 s (600 k-points, light settings) to 14 s (600 k-points, spin-polarised, light settings) on 4 vCPUs (Intel Xeon), summing to 85 s.", "Our DFT code, r²SCAN relaxation, 5 runs (4 atoms): from 6 s (240 k-points, 2 steps) to 41 s (600 k-points, 14 steps) on 4 vCPUs (Intel Xeon), summing to 2.2 min.", "Our DFT code, r²SCAN relaxation, 2 runs (4 atoms): 26 s (3,840 k-points, 11 steps) and 30 s (3,456 k-points, 7 steps) on 16 vCPUs.", "Our DFT code, r²SCAN single point with band energies (4 atoms, 720 k-points, bands at 520 k-points): 31 s on 4 vCPUs (Intel Xeon).", "Our DFT code, r²SCAN single point with density of states (4 atoms, 3,000 k-points): 7 s on 16 vCPUs (AMD EPYC).", "Our DFT code, r²SCAN+SOC single point with density of states (4 atoms, 3,000 k-points): 38 s on 16 vCPUs (Intel Xeon).", "Together these used 44 vCPU-minutes."]}}